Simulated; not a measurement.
{"property": "core-level binding energies and their shifts (XPS)", "surface": "bare CoSi₂(111), ending in a Si–Co–Si trilayer", "species": "AlEt3 (triethylaluminium), adsorbed whole. Its Al is bonded to 1 Co and 1 Si of the surface; 1 of its C is bonded to 1 Co of the surface.", "structure_from": "r²SCAN+rVV10 in our DFT code relaxed it, after a search with a learned potential. It's the lowest structure found in which the adsorbate stays whole, but the search also met a lower product of a reaction. In that functional it lies at -1.02 eV from the clean slab and the free adsorbate.", "series": ["Core levels after adsorption of compounds of Al on bare CoSi₂(111), ending in a Si–Co–Si trilayer, changing the ligands", "Core levels after adsorption of AlEt3 on bare silicides and aluminides, changing the compound"], "slab": "The slab was cut from the bulk crystal, with 3 Si–Co–Si trilayers. The lowest is held at the bulk's places. Here its cell has 54 Si, 27 Co, Al, 6 C and 15 H in all, on 1.10 nm², which makes 0.91 of the added species per nm².", "definition": "A binding energy is the energy that takes one electron out of that atom's core shell, with the other electrons relaxed and the nuclei held, as in the main line of an X-ray photoelectron spectrum (XPS). It counts from the Fermi level. For a shift from a gas, the clean face's work function is added. A shift is this line less the other, so that a positive one is a higher binding energy. Its initial-state part is the change in the depth of the shell's Kohn–Sham level without a hole, and its final-state part is the rest, which is negative where the hole is better screened. Satellites, multiplets and vibrations are left out.", "method": "Plane-wave PAW DFT in VASP 6.6.1, in r²SCAN, RPBE and PBEsol, all on that one structure, with a cutoff of 450 eV, real-space projectors, Gaussian smearing of 0.15 eV, a shifted 3×3 mesh, and the Coulomb kernel cut off across the vacuum. The PAW files are Si_GW, Co, Al_GW, C and H. Each energy is the difference of two self-consistent total energies, with and without the hole (ΔSCF). The hole is spherical and has no spin, and the rest of the core is frozen. The runs have no spin. The electron goes to the Fermi level. Our own classical correction, for a charge and its mirror image with the calculated dipole, takes out the repulsion of the hole's periodic images. Charges are Bader's, from critic2, and count the hole's own. They're only a rough guide to a shift, since a hole makes its atom's basin swell, and the border between two atoms of one element moves easily. So a species' gain of Bader electrons overstates what the hole draws from the slab, most of all where its atom is bonded to the surface. A bond here is a distance within about 0.4 Å of the sum of two covalent radii.", "scale": "The calculation gives only differences, so each functional is made to match one measured line of each element, which no shift depends on: Al 2p3/2 at 72.7 eV from the Fermi level in aluminium (as given by Preobrajenski et al., 2021); C 1s at 290.84 eV in CH4 gas (as given by Wang and Chong, 2025); Co 2p3/2 at 778.06 eV from the Fermi level in CoTe₂ (as given by Shelke et al., 2025); Si 2p3/2 at 107.1 eV in SiH4 gas (our estimate from the 107.3 eV that Ozaki et al., 2016 give for Si 2p, which we take for the doublet's centre).", "known_errors": "Our lab check was on faces of metals, clean and with atoms or small molecules. r²SCAN missed 19 measured shifts of the substrate's own top atoms by 0.07 eV on average, or 20% of their mean size (RPBE by 0.06 eV and PBEsol by 0.06 eV), and by 0.1 at most, and had the right sign in 15 of the 15 of 0.2 eV or more. It missed 34 binding energies by 0.20 eV on average, or 0.05% (RPBE by 0.26 eV and PBEsol by 0.27 eV), and by 0.7 at most. In a change of those from one species or surface to another it missed by 0.29 eV, or 23% of the changes' mean size. That met our own marks. It had no case like this one, with such a species on this sort of substrate, so these values' errors may be larger. The scale of Al and Co is set in a metallic crystal, and carries over to other materials less well. On such scales r²SCAN's binding energies of gases were off from measurements by -0.1 to +0.1 eV for Sn, -1.2 to -0.3 eV for Ti, -1.1 to -0.3 eV for Cr, +0.3 to +0.4 eV for Fe and +0.2 to +0.9 eV for Co (at most 0.3%), and no other element was tested. A distance between such a line and another element's has that error too, and shifts between like compounds should be surer. On the molecules by which we chose the PAW files, r²SCAN's shifts differed on average from those of all-electron PySCF, whose whole core relaxes, by 0.15 eV for Al (6%; 6 molecules; 0.09 eV in the final-state part alone), 0.05 eV for C (1%; 10 molecules; 0.03 eV in the final-state part alone), 0.04 eV for Co (5%; 2 molecules; 0.17 eV in the final-state part alone) and 0.18 eV for Si (7%; 6 molecules; 0.11 eV in the final-state part alone). In tests on Al, Cu or Ru, a line moved by 0.02 eV on average and 0.07 at most with the holes twice as far apart, at the same coverage (6 holes, in PBEsol); by 0.01 eV on average and 0.02 at most with a finer k-mesh (6 holes, in PBEsol); by 0.04 eV on average and 0.14 at most with a cutoff of 600 eV and exact projectors (6 holes, in r²SCAN). At the top of a tall species the holes' distance moved one by 0.11 eV. No thicker slab of a metal was tested. No shift of a surface species from a free molecule was checked against measurements, and such a one also has the error of the face's vacuum level. The lines are for this coverage, and include the field of the species in the other cells. In three PBEsol tests outside metals, a quarter of the coverage moved a line by 0.14 to 0.37 eV, or 14 to 27% of the species' change to the vacuum level. A line also depends on its structure: bonds 0.02 Å shorter moved one molecule's Hf 4f by 0.22 eV.", "substrate": {"about": "Its own lines are of a hole in a supercell of 81 atoms of the bulk crystal, at the slab's calculated lattice. The scales' crystals have lattices of their own, so even a pure metal's line can differ a little from the one that sets its scale.", "binding_energy_eV": {"Co 2p3/2": {"r²SCAN": 778.54, "RPBE": 778.61, "PBEsol": 778.59}, "Si 2p3/2": {"r²SCAN": 99.39, "RPBE": 99.5, "PBEsol": 99.58}}, "clean_face's_work_function_eV": {"r²SCAN": 5.29, "RPBE": 5.06, "PBEsol": 5.2}, "work_function_with_the_species_in_r²SCAN_eV": 4.69}, "lines": [{"line": "Al 2p3/2", "atom": "Al1", "which_is": "Al in AlEt3, bonded to 3 C, and to Si and Co of the surface", "atoms_like_it_with_itself": 1, "bond_lengths_ang": {"C": [1.98, 1.99, 2.28], "surface Si": [2.56], "surface Co": [2.57]}, "height_over_the_clean_face's_outermost_heavy_atom_ang": 2.1, "binding_energy_eV": {"r²SCAN": 72.47, "RPBE": 72.55, "PBEsol": 72.51}, "shifts": [{"from": "free AlEt3's Al bonded to 3 C", "eV": {"r²SCAN": -1.14, "RPBE": -1.24, "PBEsol": -1.17}, "initial-state_part_in_r²SCAN_eV": 1.45, "final-state_part_in_r²SCAN_eV": -2.59}], "in_r²SCAN": {"bader_charge_without_and_with_the_hole_e": [2.17, 1.63], "species'_gain_of_bader_electrons_with_the_hole": 1.11, "correction_for_the_hole's_images_already_included_eV": -0.03}}, {"line": "C 1s", "atom": "C2", "which_is": "C in AlEt3, bonded to 2 H, C and Al, and to Co of the surface", "atoms_like_it_with_itself": 1, "bond_lengths_ang": {"H": [1.09, 1.12], "C": [1.54], "Al": [2.28], "surface Co": [2.17]}, "height_over_the_clean_face's_outermost_heavy_atom_ang": 2.0, "binding_energy_eV": {"r²SCAN": 283.92, "RPBE": 284.0, "PBEsol": 284.12}, "shifts": [{"from": "free AlEt3's C bonded to 2 H, C and Al", "eV": {"r²SCAN": -0.15, "RPBE": -0.27, "PBEsol": -0.16}, "initial-state_part_in_r²SCAN_eV": 2.69, "final-state_part_in_r²SCAN_eV": -2.84}], "in_r²SCAN": {"bader_charge_without_and_with_the_hole_e": [-0.41, -1.18], "species'_gain_of_bader_electrons_with_the_hole": 0.61, "correction_for_the_hole's_images_already_included_eV": -0.02}}, {"line": "C 1s", "atom": "C3", "which_is": "C in AlEt3, bonded to 2 H, C and Al", "atoms_like_it_with_itself": 2, "bond_lengths_ang": {"H": [1.09, 1.1], "C": [1.53], "Al": [1.99]}, "height_over_the_clean_face's_outermost_heavy_atom_ang": 3.2, "binding_energy_eV": {"r²SCAN": 282.78, "RPBE": 282.92, "PBEsol": 283.02}, "shifts": [{"from": "free AlEt3's C bonded to 2 H, C and Al", "eV": {"r²SCAN": -1.29, "RPBE": -1.35, "PBEsol": -1.26}, "initial-state_part_in_r²SCAN_eV": 0.79, "final-state_part_in_r²SCAN_eV": -2.08}], "in_r²SCAN": {"bader_charge_without_and_with_the_hole_e": [-0.61, -1.29], "species'_gain_of_bader_electrons_with_the_hole": 0.41, "correction_for_the_hole's_images_already_included_eV": -0.12}}, {"line": "C 1s", "atom": "C4", "which_is": "C in AlEt3, bonded to 3 H and C", "atoms_like_it_with_itself": 2, "bond_lengths_ang": {"H": [1.09, 1.09, 1.09], "C": [1.53]}, "height_over_the_clean_face's_outermost_heavy_atom_ang": 3.4, "binding_energy_eV": {"r²SCAN": 283.87, "RPBE": 283.99, "PBEsol": 283.99}, "shifts": [{"from": "free AlEt3's C bonded to 3 H and C", "eV": {"r²SCAN": -1.18, "RPBE": -1.25, "PBEsol": -1.18}, "initial-state_part_in_r²SCAN_eV": 0.59, "final-state_part_in_r²SCAN_eV": -1.77}], "in_r²SCAN": {"bader_charge_without_and_with_the_hole_e": [0.02, -1.08], "species'_gain_of_bader_electrons_with_the_hole": 0.35, "range_of_the_like_atoms'_initial-state_shifts_from_this_one_eV": [0.0, 0.22], "correction_for_the_hole's_images_already_included_eV": -0.15}}, {"line": "C 1s", "atom": "C5", "which_is": "C in AlEt3, bonded to 3 H and C", "atoms_like_it_with_itself": 1, "bond_lengths_ang": {"H": [1.09, 1.09, 1.09], "C": [1.54]}, "height_over_the_clean_face's_outermost_heavy_atom_ang": 2.7, "binding_energy_eV": {"r²SCAN": 284.14, "RPBE": 284.22, "PBEsol": 284.23}, "shifts": [{"from": "free AlEt3's C bonded to 3 H and C", "eV": {"r²SCAN": -0.92, "RPBE": -1.02, "PBEsol": -0.94}, "initial-state_part_in_r²SCAN_eV": 1.28, "final-state_part_in_r²SCAN_eV": -2.2}], "in_r²SCAN": {"bader_charge_without_and_with_the_hole_e": [-0.06, -1.12], "species'_gain_of_bader_electrons_with_the_hole": 0.46, "correction_for_the_hole's_images_already_included_eV": -0.06}}, {"line": "Co 2p3/2", "atom": "Co6", "which_is": "surface Co bonded to 6 Si, and to C and Al of the species", "atoms_like_it_with_itself": 1, "bond_lengths_ang": {"Si": [2.25, 2.26, 2.27, 2.5, 2.52, 2.52], "species C": [2.17], "species Al": [2.57]}, "height_over_the_clean_face's_outermost_heavy_atom_ang": 0.0, "binding_energy_eV": {"r²SCAN": 778.46, "RPBE": 778.49, "PBEsol": 778.5}, "shifts": [{"from": "the substrate's own line", "eV": {"r²SCAN": -0.08, "RPBE": -0.11, "PBEsol": -0.09}, "initial-state_part_in_r²SCAN_eV": 0.15, "final-state_part_in_r²SCAN_eV": -0.23}], "in_r²SCAN": {"bader_charge_without_and_with_the_hole_e": [-0.67, -0.46], "correction_for_the_hole's_images_already_included_eV": 0.0}}, {"line": "Si 2p3/2", "atom": "Si7", "which_is": "surface Si bonded to 3 Co and 3 Si, and to Al of the species", "atoms_like_it_with_itself": 1, "bond_lengths_ang": {"Co": [2.22, 2.22, 2.27], "Si": [2.56, 2.56, 2.59], "species Al": [2.56]}, "height_over_the_clean_face's_outermost_heavy_atom_ang": 0.0, "binding_energy_eV": {"r²SCAN": 98.74, "RPBE": 98.86, "PBEsol": 98.99}, "shifts": [{"from": "the substrate's own line", "eV": {"r²SCAN": -0.65, "RPBE": -0.63, "PBEsol": -0.59}, "initial-state_part_in_r²SCAN_eV": -0.44, "final-state_part_in_r²SCAN_eV": -0.21}], "in_r²SCAN": {"bader_charge_without_and_with_the_hole_e": [0.21, -0.68], "correction_for_the_hole's_images_already_included_eV": 0.0}}], "agreement_of_the_functionals": {"shifts_whose_sign_they_agree_on": 6, "shifts_whose_sign_they_disagree_on": 0, "other_shifts_within_0.1_eV_of_zero_in_one_or_more": 1, "their_mean_span": "0.08 eV, or 11% of the shifts' mean size"}, "clean_face's_top_atoms'_binding_energies_in_r²SCAN_eV": ["Si bonded to 3 Co and 3 Si, 0.0 Å deep: 98.54", "Co bonded to 7 Si, 0.7 Å deep: 778.24", "Si bonded to 4 Co and 3 Si, 1.4 Å deep: 99.23", "Si bonded to 4 Co, 2.9 Å deep: 99.33"], "structure": {"about": "In Å, with z along the outward normal. The atoms with lines are numbered, and the rest of the species and the slab's nearest atoms follow.", "cell_ang": [[11.259, 0.0, 0.0], [-5.629, 9.75, 0.0], [0.0, 0.0, 22.0]], "atoms": ["Al1 0.00 0.00 0.00", "C2 0.95 2.07 -0.11", "C3 -1.62 0.30 1.12", "C4 -2.46 -0.97 1.30", "C5 0.05 3.07 0.63", "Co6 0.54 1.35 -2.12", "Si7 -1.43 0.23 -2.11", "H -3.22 -0.85 2.08", "H -2.99 -1.22 0.38", "H -1.86 -1.84 1.57", "H -1.20 0.61 2.09", "H -2.26 1.12 0.78", "C 2.58 -0.70 1.39", "C 1.26 -1.27 0.86", "H 2.42 0.10 2.12", "H 3.18 -1.47 1.89", "H 3.20 -0.28 0.59", "H 1.48 -2.12 0.21", "H 0.68 -1.68 1.70", "H -1.01 2.89 0.46", "H 0.23 3.03 1.70", "H 0.25 4.10 0.30", "H 1.24 1.30 0.63", "H 1.95 2.49 -0.26", "Co -3.23 1.34 -2.78", "Co -1.34 -1.90 -2.74", "Si 0.53 3.60 -2.19", "Si 2.47 0.18 -2.10", "Si 2.37 2.39 -3.48", "Si -1.31 2.39 -3.48", "Si 0.53 -0.77 -3.49", "Si -3.25 -0.85 -3.55", "Si 0.52 -3.02 -2.16", "Si 0.53 1.34 -5.01", "Si 2.40 6.75 -2.09", "Si 4.28 3.52 -2.11", "Co 2.39 -1.92 -2.81", "Co 2.40 4.59 -2.78", "Si -3.24 3.52 -2.13", "Co -1.35 4.58 -2.81", "Si 6.15 0.26 -2.08", "Co 4.25 1.34 -2.74"]}, "run_times": ["the ground state of a slab in VASP, in PBEsol and then RPBE and then r²SCAN (103 atoms): 1,761 s on 16 vCPUs (Intel Xeon).", "a core hole of a slab in VASP, in PBEsol and then RPBE and then r²SCAN, 7 runs (103 atoms): 1,087 to 3,124 s each on 16 vCPUs (AMD EPYC, Intel Xeon)."]}